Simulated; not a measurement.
{"formula": "CaAsP", "space_group": "C2", "property": "refractive index and optical absorption", "method": {"name": "r²SCAN by independent particles, moved to HSE06's gap, without excitons, local fields, phonons or spin–orbit coupling", "program": "dft", "known_error": "In our tests on 54 crystals with direct gaps over 1.2 eV, it missed the refractive index measured below the gap by 3% on average, while Abbe numbers were about a quarter too high, and absorption near the edge was often only half the measured."}, "notes": ["Coordinates of k are in the reciprocal axes of the conventional cell."], "structure": {"cell": {"a": 5.519, "b": 9.567, "c": 5.728, "beta": 114.66}, "sites": [["Ca", "2a", 0, 0, 0], ["Ca", "2b", 0, 0.265, 0.5], ["As", "4c", 0.0989, 0.5262, 0.2354], ["P", "4c", 0.0879, 0.7419, 0.7132]], "relaxed_in": "r²SCAN", "starting_structure": "a calculated one from the Alexandria database"}, "values": {"refractive_index_at_long_wavelengths": 3.39, "electronic_permittivity": 11.5, "refractive_index_at_589_nm": 3.89, "refractive_index_at_589_nm_by_polarisation": {"at 48° from a": 3.61, "at 24° from c": 3.92, "along b": 4.12}, "birefringence_at_long_wavelengths": 0.588, "birefringence_at_589_nm": 0.508, "abbe_number": null, "onset_of_direct_absorption_at_1_per_μm_eV": 1.25, "onset_above_band_gap_eV": 0.26, "onset_of_direct_absorption_at_10_per_μm_eV": 1.78, "direct_absorption_at_589_nm_per_μm": 15, "efficiency_of_an_ideal_solar_cell_0.5_μm_thick_by_direct_absorption_percent": 23.9}, "ground_state": {"method": "r²SCAN", "program": "dft", "energy_above_hull_meV_per_atom": 60, "magnetic_order": "none"}, "notes_on_the_results": {"notes": ["Every transition is moved up by 0.32 eV, which makes the least direct gap 1.25 eV, as in HSE06. The band gap in HSE06 is 0.99 eV, and without phonons nothing is absorbed between the two.", "The transition across r²SCAN's least direct gap, at the zone-boundary point k = (0.5, 0.5, 0), is allowed: its Kane energy 2|p|²/m is 2.64 eV, as a mean over polarisations.", "Some polarisation reaches 1 per μm at 1.25 eV, and at 1.49 eV all of them do, a spread of 0.24 eV. The first polarisation lies along b and the last at 40° from a, 90° apart.", "Up to 8 eV, the mean ε₂, smoothed, has peaks of 14 at 3.1 eV and 15 at 4.1 eV.", "Light of 589 nm lies above the direct gap, so the index there is the real part of a complex one, which we haven't tested and which can change fast with the wavelength. The mean index doesn't rise from 656 nm to 486, where it is 3.77 and 3.75, so it has no Abbe number.", "Sunlight (AM1.5G) offers 48.9 mA/cm² above the band gap of 0.99 eV, of which a film 500 nm thick on a mirror, with no reflection at its front, absorbs 37.5 by direct transitions. With only the radiative loss of a perfect absorber with that gap, a film's efficiency would be 23.9%.", "The onsets share the error of HSE06's gap. In our tests on 27 semiconductors to which it gave under 1 eV, HSE06 missed the measured gap by 0.2 eV on average.", "The remaining notes are on the crystal's structure and ground state.", "At its size, the gap in r²SCAN is typically 20 to 40% too narrow, by our tests, and can be under half the real one."]}, "run_times": {"this_property": ["HSE06 single point with band energies (6 atoms, 5×5×5 k-mesh, bands at 8 k-points): 31 s on 16 vCPUs (AMD EPYC).", "r²SCAN single point with independent-particle optics, 2 runs (6 atoms, 240 k-points): 23 s (1 k-point for the optics, 20 empty bands) and 7.6 min (37 empty bands) on 4 vCPUs (AMD EPYC).", "Together these used 40 vCPU-minutes."]}}